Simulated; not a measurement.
{"formula": "VFe2Ir", "space_group": "P4/mmm", "property": "magnetic moments under pressure", "method": {"name": "r²SCAN, from cells of slightly less and more volume with the shape and atoms relaxed, at 0 K", "program": "dft", "known_error": "In our tests of r²SCAN on three strongly magnetic metals, the net moment's fall with pressure was within 12% of the measured one in two of them, but three times too small in YFe₂, and in 29 crystals whose d ln m/d ln V was 1 or more, another meta-GGA found no magnetic order in half, and typically differed by a factor of two in the rest."}, "notes": ["The values leave out spin–orbit coupling.", "The remaining notes are on the crystal's structure and ground state.", "r²SCAN puts the magnetic metals Cr, Fe and Co too low in energy beside many of their compounds, so one that has been made can seem unstable, most of all where that element is among its competing phases.", "r²SCAN can give a metal moments that are too large, or that the real one lacks, and can choose the wrong order."], "values": {"log_moment_slope_with_log_volume": 1.39, "hydrostatic_bulk_modulus_GPa": 193}, "structure": {"cell": {"a": 3.707, "c": 3.738}, "sites": [["V", "1a", 0, 0, 0], ["Fe", "2e", 0, 0.5, 0.5], ["Ir", "1c", 0.5, 0.5, 0]], "relaxed_in": "r²SCAN", "starting_structure": "a calculated one from the Alexandria database"}, "ground_state": {"method": "r²SCAN", "program": "dft", "energy_above_hull_meV_per_atom": 76, "magnetic_order": "ferrimagnetic"}, "notes_on_the_results": {"notes": ["With 2% less and more volume (steps of 0.02 in ln V), and the shape and atoms relaxed, in the same magnetic order, the pressure changes by +4.06 and −3.67 GPa, which is a bulk modulus of 193 GPa. Each 1% of volume changes a by 0.35% and c by 0.31%.", "The integral of the spin density's size, which is 1.97 μB per atom, changes by −2.79% when squeezed and by +2.77% when stretched, so d ln m/d ln V is 1.39. The net moment changes by −0.030 and +0.031 μB per formula unit."]}, "run_times": {"this_property": ["r²SCAN relaxation in a fixed cell, 7 runs (4 atoms, 3,888 k-points, spin-polarised, 1 step): 10 to 13 s each on 16 vCPUs (AMD EPYC), summing to 81 s."]}}